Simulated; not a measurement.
{"formula": "Y8Mg2In", "space_group": "C2/m", "property": "Bader charges", "method": {"name": "r²SCAN, with Bader's analysis of the density", "program": "our DFT code", "known_error": "In our tests on over 100 crystals, our DFT code's and VASP's mean charges of an element differed by 0.01 e in the median, and by about 0.3 e at most, in perchlorates, where our DFT code's match a calculation with all the electrons."}, "notes": ["Sites are numbered by element in the order of the structure's list, and are given only where an element's atoms differ by 0.05 e or more.", "A Bader charge is not an oxidation state: in a salt it's usually smaller, and in an alloy it also counts how the atoms share the space.", "Our own script averages the atoms' charges, and gives any maximum of the density on a bond between two like atoms of a non-metal or metalloid to those atoms.", "Electrons between the atoms, as in an electride, count as an atom's unless the density has a maximum there."], "caution": "The crystal's structure or ground state is in some doubt; see the notes after the results.", "structure": {"cell": {"a": 16.474, "b": 5.358, "c": 8.612, "beta": 120.34}, "sites": [["Y", "4i", 0.0942, 0, 0.4523], ["Y", "4i", 0.1812, 0, 0.9466], ["Y", "4i", 0.3635, 0, 0.8164], ["Y", "4i", 0.4348, 0, 0.2802], ["Mg", "4i", 0.2733, 0, 0.3832], ["In", "2a", 0, 0, 0]], "relaxed_in": "r²SCAN", "starting_structure": "a calculated one from the Alexandria database"}, "values": {"mean_charges_e": {"Y": 0.57, "Mg": -1.09, "In": -2.35}, "charges_of_unlike_sites_e": {"Y1": 0.96, "Y2": 0.46, "Y3": 1.09, "Y4": -0.26}, "mean_basin_volumes_Å3": {"Y": 27.0, "Mg": 32.6, "In": 47.0}}, "ground_state": {"method": "r²SCAN", "program": "our DFT code", "energy_above_hull_meV_per_atom": 36, "magnetic_order": "ferromagnetic", "kind_of_order_is_decided_in_this_method": false}, "notes_on_the_results": {"notes": ["The remaining notes are on the crystal's structure and ground state.", "The magnetic order is undecided, since the lowest states are too close to rank with confidence. DFT often gives a metal weak moments that the real one lacks, so this one's may not be real."]}, "run_times": {"this_property": ["Our DFT code, r²SCAN single point with Bader charges (11 atoms, 288 k-points, spin-polarised): 69 s on 16 vCPUs (AMD EPYC)."]}}